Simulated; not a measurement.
{"formula": "LaMg2AuGa", "space_group": "I4mm", "property": "surface energy and work function", "of": {"face": "(1 0 1)", "terminations": ["Mg, with Au at 0.57 Å beneath it as cut", "La, with Mg at 1.07 Å beneath it as cut"]}, "method": {"name": "r²SCAN on a slab", "program": "dft", "known_error": "In our r²SCAN tests, work functions were 0.2 eV too low on average and up to 0.7 (37 faces of 16 crystals), and five elements' mean surface energies within 21% of measurement; compounds' are untested."}, "notes": ["The surface stress is rough: in our test on one face of a metal, it went from 0.8 to 1.9 N/m with the mesh and the thickness.", "The cut breaks 14.4 La–Mg (3.60 to 3.76 Å), 7.2 La–Au (3.44 Å), 7.2 La–Ga (3.33 Å), 7.2 Mg–Mg (3.13 Å), 3.6 Mg–Au (2.74 Å) and 3.6 Mg–Ga (2.80 Å) bonds per nm², for the two new faces together.", "The slab's two sides differ, so its energy and stress are their means, and any pair of numbers is in the order of the terminations.", "The slab is bare and stoichiometric. A learned potential (PET-OMat) chose its cut and starting positions, from which r²SCAN relaxed it, with its middle held. A reconstruction may have been missed, and no other thickness was tried.", "The values leave out spin–orbit coupling."], "structure": {"cell": {"a": 4.424, "c": 11.771}, "sites": [["La", "2a", 0, 0, 0], ["Mg", "4b", 0, 0.5, 0.2414], ["Au", "2a", 0, 0, 0.3788], ["Ga", "2a", 0, 0, 0.5961]], "relaxed_in": "r²SCAN", "starting_structure": "a calculated one from the Open Quantum Materials Database", "slab": {"atoms": 20, "thickness_A": 16.6, "surface_cell": {"a": 4.42, "b": 6.67, "gamma": 109.4}}}, "values": {"mean_surface_energy_J_per_m2": 1.09, "work_function_eV": [3.49, 2.52], "mean_tensile_surface_stress_averaged_over_directions_N_per_m": -0.4, "outer_atoms_move_out_from_slab_middle_A": [{"Mg": -0.15}, {"La": -0.44}]}, "ground_state": {"method": "r²SCAN", "program": "dft", "energy_above_hull_meV_per_atom": 35, "magnetic_order": "none"}, "notes_on_the_results": {"notes": ["Another cut of this face gives 1.13 J/m², as the mean of its two sides."]}, "run_times": {"this_property": ["The learned potential PET-OMat, first guess at the structure, which DFT may not use (5 atoms): 12 s on 4 vCPUs (AMD EPYC).", "The learned potential PET-OMat, screening and relaxations of candidate slabs, 3 runs (at most 112 atoms): from 25 s (1 face) to 2.6 min (12 faces) on 16 vCPUs, summing to 3.6 min.", "r²SCAN relaxation in a fixed cell, 5 runs (cell with vacuum): from 31 s (15 atoms, 81 k-points, 4 steps) to 1.9 min (30 atoms, 45 k-points, 4 steps) on 16 vCPUs, summing to 5.2 min.", "r²SCAN single point, 6 runs: from 18 s (15 atoms, 169 k-points, cell with vacuum) to 2.2 min (30 atoms, 91 k-points, cell with vacuum) on 16 vCPUs, summing to 7.0 min.", "r²SCAN single point, 3 runs (5 atoms): from 2.0 min (2,028 k-points) to 3.8 min (1,944 k-points) on 4 vCPUs (Intel Xeon), summing to 8.3 min.", "Together these used 4.8 vCPU-hours.", "These runs were for 5 cuts of its faces together."]}}